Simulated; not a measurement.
{"material": "amorphous SiO₂/largely crystalline HfO₂ with an oxide layer of 75% Lu and 25% Sn", "family": "dipole layers between amorphous silica and largely crystalline hafnia", "design": {"dopant": "Sn", "codopant": "Lu", "share": 75}, "added_cations_1e14_per_cm2": {"Lu": 5.44, "Sn": 1.81}, "method": "Learned potentials made this structure. NEP89 quenched the two films, and PET-MAD relaxed them, and then, with every mass set to 25 u, melted the middle of the stack at 5000 K, held it at 3200 K for 4.5 ps, cooled it to 1400 K in 9 ps and then to 100 K, and relaxed it. r²SCAN at 500 eV (PAW, Γ point, dipole correction) then relaxed it for up to 12 steps, towards 0.12 eV/Å. Atoms tagged 0 stayed where the potentials put them, and those tagged 2 moved as one body. The undoped stacks' and crystalline oxides' values were calculated beforehand in the DFT code, with the same PAW files. A threshold shift is the vacuum step of a blank, which is the same stack with a layer of HfO₂, less this stack's.", "check_against_measurements": "This method missed its check: for six elements, differences between mean shifts were 0.32 V off, where 0.25 was allowed and predicting no change gives 0.44. That supports a large change's direction, and not its size. The other quantities are unchecked. No measured shift was compared for Lu. No measured shift was compared for Sn.", "limits": "There is no silicon channel, gate metal or fixed charge, and the layer was put at the interface by hand. The potentials have no explicit long-range electrostatics. PET-MAD's energies favour large dipoles more than r²SCAN's do, so it probably exaggerates differences between layers. The slab's free faces can set its gap. The melt's height is fixed by an assumed volume for each oxide, which the added thickness mostly repeats.", "note": "This is one small glass. Its step scatters from glass to glass by 0.6 to 1.2 V, depending on the layer, so only the mean of many is a prediction. A state's shares are as the DFT code divides it among the atoms, and another division would give other shares.", "zero_of_the_shifts": "The blank only adds HfO₂ to HfO₂, which should shift nothing, yet its vacuum step lies 0.26 ± 0.05 V from that of the stack with no layer, for an unknown cause. So the zero of these shifts is unsure by about that much, and those from the blank were mostly more negative than the measured ones.", "threshold_shift_of_all_cells_V": {"mean": -0.332, "standard_error": 0.072, "cells": 120, "mean_from_the_stack_with_no_layer": -0.061}, "r2SCAN": {"vacuum_step_hafnia_less_silica_eV": -2.177, "slab_gap_eV": 3.328, "highest_filled_state_shares": {"Si": 0.03, "O": 0.92, "Hf": 0.01, "Lu": 0.05, "Sn": 0.0}, "lowest_empty_state_shares": {"Si": 0.01, "O": 0.56, "Hf": 0.15, "Lu": 0.03, "Sn": 0.26}, "threshold_shift_V": 0.633, "largest_force_left_eV_per_angstrom": 0.052, "dopants": {"Lu": {"effective_coordination_number": 4.92, "oxygen_bond_angstrom": 2.198, "share_of_its_oxygens_on_Si": 0.52, "share_of_its_oxygens_on_Hf": 0.52}, "Sn": {"effective_coordination_number": 4.8, "oxygen_bond_angstrom": 2.026, "share_of_its_oxygens_on_Si": 0.11, "share_of_its_oxygens_on_Hf": 0.89}}, "Si_O_Si_bridges": 38, "oxygens_on_one_Si": 20, "O_O_bonds": 0}, "structure_from_the_learned_potentials": {"cell_angstrom": [10.5, 10.5, 29.0], "elements": "Si O Si Si Si O O O O Si O O Si O O O O O Si O O Si O O Si Si O Si O Si O O O O Si O O Si O Si O O O Si Si O Si Si Si O Si O O O Si O O O O O O O O Si O O O O O Si O O Hf O Hf O O O O O O Hf O O O Hf Hf O Hf O O Hf Hf Hf O O Hf O Hf O O Hf Hf Hf O Hf O O O Hf O O Hf Hf Hf O O O O O O Hf O O Hf O O O O O O O O O O Hf O O Hf Hf O O O O O Lu O Sn Lu Lu O O O O Sn O Lu O O Lu O Lu O O O", "tags": "000010011100010000011100110110011101101110000110110000111001101111001000221212122212212122222111211121122122221122122121122111222221111112111111111111111111111111111", "positions_angstrom": [[8.664, 9.329, 6.206], [10.185, 8.838, 6.145], [7.684, 6.596, 6.059], [7.259, 2.282, 8.485], [7.972, 7.209, 11.528], [2.057, 10.131, 6.127], [5.978, 1.662, 7.692], [1.34, 7.475, 14.607], [4.636, 4.644, 12.648], [2.801, 2.399, 9.057], [9.453, 3.037, 5.212], [3.985, 9.291, 7.602], [4.941, 5.082, 6.232], [0.876, 7.313, 10.589], [10.035, 4.465, 7.462], [1.264, 8.725, 8.191], [8.048, 9.364, 7.726], [1.68, 3.224, 8.259], [7.469, 8.053, 8.526], [6.847, 0.045, 11.727], [3.256, 7.662, 9.436], [5.287, 10.082, 11.694], [6.226, 5.941, 5.716], [8.746, 0.332, 5.596], [5.263, 4.392, 9.15], [5.032, 5.98, 11.824], [8.416, 2.32, 7.37], [7.51, 0.45, 17.367], [4.184, 3.202, 9.292], [5.539, 1.998, 6.146], [4.389, 0.881, 5.875], [9.19, 6.146, 11.445], [0.935, 5.202, 12.399], [7.74, 1.546, 9.836], [3.386, 0.126, 6.917], [2.218, 2.1, 10.504], [0.41, 4.874, 9.87], [2.026, 5.938, 6.08], [6.465, 6.67, 17.902], [7.45, 1.528, 11.437], [6.753, 3.756, 8.989], [6.88, 1.986, 5.223], [7.811, 8.13, 5.458], [4.512, 8.522, 8.904], [0.859, 4.606, 8.376], [0.744, 5.003, 15.569], [9.806, 1.426, 13.528], [1.22, 8.806, 6.57], [0.27, 5.882, 11.114], [5.124, 5.498, 10.285], [9.922, 4.499, 5.833], [8.8, 5.603, 5.437], [1.813, 5.718, 7.681], [5.887, 7.891, 8.385], [1.56, 6.404, 15.836], [0.737, 1.62, 12.785], [5.214, 9.242, 13.09], [4.932, 5.23, 7.836], [3.539, 5.602, 5.614], [0.816, 10.245, 17.968], [6.456, 2.645, 12.004], [0.9, 5.006, 5.316], [4.938, 9.426, 10.244], [1.786, 8.338, 9.7], [7.878, 7.972, 10.084], [6.58, 6.556, 12.05], [4.967, 3.49, 5.922], [1.839, 7.519, 5.827], [1.866, 9.667, 10.644], [8.409, 1.913, 5.799], [7.998, 6.759, 7.674], [3.024, 1.074, 8.16], [6.24, 5.232, 22.262], [7.351, 3.482, 21.971], [5.04, 0.158, 19.569], [10.073, 10.48, 21.774], [2.521, 9.992, 13.57], [7.682, 1.733, 23.785], [9.038, 8.382, 18.834], [4.873, 1.73, 23.737], [10.072, 3.475, 21.77], [3.575, 10.479, 23.36], [5.518, 3.857, 17.94], [2.103, 10.479, 21.968], [7.353, 10.484, 21.972], [10.18, 6.75, 19.574], [0.988, 1.729, 22.251], [6.171, 5.2, 20.135], [0.99, 8.73, 22.253], [2.431, 8.73, 23.783], [2.43, 1.732, 23.776], [8.827, 3.48, 23.358], [0.99, 5.228, 22.252], [10.153, 3.564, 19.688], [0.464, 1.598, 20.022], [5.685, 7.412, 15.03], [6.24, 8.734, 22.26], [2.517, 1.762, 16.403], [7.488, 4.872, 18.567], [1.192, 7.23, 17.271], [4.824, 10.482, 21.777], [6.138, 2.678, 16.387], [4.983, 6.926, 19.604], [8.827, 10.482, 23.36], [7.684, 5.231, 23.788], [1.853, 1.595, 18.232], [10.125, 1.73, 23.73], [4.874, 5.231, 23.736], [2.102, 6.98, 21.97], [6.237, 1.733, 22.261], [8.762, 7.747, 15.321], [9.611, 10.489, 14.219], [3.576, 6.979, 23.362], [3.573, 3.48, 23.36], [10.055, 10.161, 19.564], [10.07, 6.978, 21.77], [4.874, 8.729, 23.733], [0.741, 8.553, 20.116], [2.43, 5.229, 23.782], [8.584, 3.217, 18.528], [5.85, 1.853, 20.209], [8.83, 6.98, 23.361], [7.684, 8.736, 23.787], [3.228, 10.378, 18.796], [4.552, 3.688, 19.743], [3.674, 5.42, 19.648], [4.822, 6.98, 21.777], [10.125, 5.228, 23.726], [4.822, 3.48, 21.778], [2.102, 3.481, 21.965], [10.126, 8.725, 23.729], [7.449, 4.365, 16.442], [5.293, 3.888, 15.046], [5.832, 8.846, 20.066], [3.205, 2.355, 19.399], [8.13, 7.688, 17.188], [5.238, 1.342, 14.919], [7.352, 6.983, 21.977], [4.938, 2.846, 13.267], [2.28, 0.682, 11.843], [9.172, 5.979, 17.738], [3.301, 9.393, 15.986], [8.441, 0.399, 18.673], [0.868, 5.186, 20.063], [8.778, 1.661, 12.315], [1.247, 3.697, 13.754], [4.34, 0.9, 11.929], [2.401, 8.858, 17.691], [5.194, 5.76, 16.148], [3.59, 7.978, 14.08], [8.833, 5.287, 20.078], [0.604, 3.176, 17.916], [2.986, 2.361, 13.668], [9.916, 2.73, 14.545], [3.311, 0.672, 14.999], [7.91, 1.668, 16.345], [10.123, 8.497, 13.941], [3.91, 7.732, 18.229], [3.181, 6.186, 15.694], [6.961, 8.877, 14.302], [7.386, 9.532, 16.572], [9.541, 3.702, 16.436], [3.937, 7.047, 12.255], [8.378, 8.271, 12.703], [5.946, 0.853, 17.765]]}, "structure_after_r2SCAN": {"cell_angstrom": [10.5, 10.5, 29.0], "elements": "Si O Si Si Si O O O O Si O O Si O O O O O Si O O Si O O Si Si O Si O Si O O O O Si O O Si O Si O O O Si Si O Si Si Si O Si O O O Si O O O O O O O O Si O O O O O Si O O Hf O Hf O O O O O O Hf O O O Hf Hf O Hf O O Hf Hf Hf O O Hf O Hf O O Hf Hf Hf O Hf O O O Hf O O Hf Hf Hf O O O O O O Hf O O Hf O O O O O O O O O O Hf O O Hf Hf O O O O O Lu O Sn Lu Lu O O O O Sn O Lu O O Lu O Lu O O O", "tags": "000010011100010000011100110110011101101110000110110000111001101111001000221212122212212122222111211121122122221122122121122111222221111112111111111111111111111111111", "positions_angstrom": [[8.664, 9.329, 6.206], [10.185, 8.838, 6.145], [7.684, 6.596, 6.059], [7.259, 2.282, 8.485], [8.02, 7.139, 11.472], [2.057, 10.131, 6.127], [5.978, 1.662, 7.692], [1.515, 7.382, 14.668], [4.7, 4.562, 12.57], [2.816, 2.409, 9.043], [9.453, 3.037, 5.212], [3.985, 9.291, 7.602], [4.941, 5.082, 6.232], [0.838, 7.302, 10.567], [10.035, 4.465, 7.462], [1.264, 8.725, 8.191], [8.048, 9.364, 7.726], [1.68, 3.224, 8.259], [7.469, 8.053, 8.526], [6.944, -0.054, 11.68], [3.261, 7.637, 9.422], [5.383, 10.009, 11.685], [6.226, 5.941, 5.716], [8.746, 0.332, 5.596], [5.287, 4.387, 9.132], [5.09, 5.931, 11.794], [8.416, 2.32, 7.37], [7.741, 0.23, 17.183], [4.204, 3.206, 9.286], [5.539, 1.998, 6.146], [4.389, 0.881, 5.875], [9.166, 6.012, 11.336], [0.939, 5.261, 12.41], [7.781, 1.484, 9.781], [3.386, 0.126, 6.917], [2.292, 2.091, 10.515], [0.468, 4.816, 9.889], [2.026, 5.938, 6.08], [6.702, 6.437, 17.721], [7.556, 1.426, 11.38], [6.776, 3.747, 9.0], [6.88, 1.986, 5.223], [7.811, 8.13, 5.458], [4.512, 8.522, 8.904], [0.859, 4.606, 8.376], [0.969, 4.826, 15.447], [9.942, 1.292, 13.425], [1.22, 8.806, 6.57], [0.267, 5.853, 11.086], [5.206, 5.51, 10.252], [9.922, 4.499, 5.833], [8.8, 5.603, 5.437], [1.813, 5.718, 7.681], [5.887, 7.891, 8.385], [1.762, 6.213, 15.784], [0.856, 1.513, 12.676], [5.314, 9.168, 13.078], [4.932, 5.23, 7.836], [3.539, 5.602, 5.614], [1.045, 10.028, 17.753], [6.604, 2.568, 11.96], [0.9, 5.006, 5.316], [4.946, 9.385, 10.256], [1.788, 8.3, 9.676], [7.896, 7.954, 10.071], [6.624, 6.546, 12.058], [4.967, 3.49, 5.922], [1.839, 7.519, 5.827], [1.879, 9.619, 10.618], [8.409, 1.913, 5.799], [7.998, 6.759, 7.674], [3.024, 1.074, 8.16], [6.531, 4.974, 22.043], [7.643, 3.224, 21.752], [5.314, -0.113, 19.364], [10.364, 10.222, 21.555], [2.594, 9.853, 13.483], [7.974, 1.475, 23.566], [9.337, 8.126, 18.611], [5.165, 1.471, 23.518], [10.363, 3.217, 21.551], [3.867, 10.221, 23.142], [5.77, 3.599, 17.751], [2.395, 10.22, 21.75], [7.645, 10.226, 21.753], [10.555, 6.501, 19.26], [1.28, 1.471, 22.032], [6.454, 4.946, 19.938], [1.281, 8.471, 22.034], [2.723, 8.472, 23.564], [2.722, 1.474, 23.558], [9.119, 3.221, 23.14], [1.281, 4.97, 22.033], [10.384, 3.324, 19.488], [0.71, 1.346, 19.817], [5.856, 7.244, 14.918], [6.532, 8.475, 22.041], [2.774, 1.603, 16.266], [7.746, 4.636, 18.364], [1.432, 6.945, 17.287], [5.115, 10.224, 21.558], [6.375, 2.465, 16.19], [5.273, 6.692, 19.397], [9.118, 10.224, 23.141], [7.976, 4.972, 23.569], [2.08, 1.388, 18.06], [10.417, 1.472, 23.511], [5.166, 4.973, 23.517], [2.393, 6.721, 21.751], [6.529, 1.474, 22.042], [9.025, 7.589, 15.153], [9.79, 10.351, 14.115], [3.868, 6.72, 23.143], [3.865, 3.221, 23.142], [10.298, 9.904, 19.356], [10.362, 6.72, 21.551], [5.165, 8.471, 23.514], [1.063, 8.313, 19.873], [2.722, 4.971, 23.563], [8.793, 2.963, 18.358], [6.097, 1.584, 19.998], [9.121, 6.722, 23.142], [7.975, 8.478, 23.568], [3.449, 10.189, 18.694], [4.811, 3.445, 19.537], [3.971, 5.195, 19.407], [5.114, 6.722, 21.558], [10.417, 4.969, 23.508], [5.114, 3.222, 21.559], [2.394, 3.223, 21.746], [10.417, 8.467, 23.51], [7.677, 4.149, 16.249], [5.503, 3.725, 14.898], [6.146, 8.598, 19.866], [3.408, 2.19, 19.207], [8.38, 7.454, 16.991], [5.414, 1.178, 14.759], [7.643, 6.725, 21.758], [5.047, 2.753, 13.152], [2.399, 0.606, 11.773], [9.431, 5.73, 17.461], [3.506, 9.255, 15.9], [8.687, 0.154, 18.479], [1.157, 4.917, 19.855], [8.904, 1.51, 12.226], [1.383, 3.597, 13.574], [4.464, 0.843, 11.902], [2.625, 8.665, 17.602], [5.402, 5.564, 16.004], [3.74, 7.854, 14.067], [9.14, 5.086, 19.804], [0.818, 2.956, 17.725], [3.105, 2.235, 13.569], [10.057, 2.624, 14.394], [3.501, 0.511, 14.851], [8.135, 1.43, 16.148], [10.372, 8.378, 13.762], [4.164, 7.574, 18.095], [3.374, 6.014, 15.606], [7.128, 8.719, 14.198], [7.594, 9.298, 16.423], [9.768, 3.551, 16.278], [3.97, 6.97, 12.214], [8.54, 8.184, 12.607], [6.179, 0.624, 17.572]]}, "run_times": ["melt and quench of 2 cells with the learned potential PET-MAD, 64 runs (165 atoms): 3,863 to 7,156 s each on 4 vCPUs (AMD EPYC).", "r²SCAN relaxation, 128 runs (165 atoms): 141 to 1,082 s each on 16 vCPUs (AMD EPYC, Intel Xeon).", "HSE06 single point, 4 runs (165 atoms): 471 to 678 s each on 16 vCPUs (AMD EPYC)."]}